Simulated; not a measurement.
{"formula": "Sc2Mg", "space_group": "P-3m1", "property": "relaxed structure and formation energy", "method": {"name": "r²SCAN", "program": "dft", "known_error": "On alloys and other crystals with few anions or none in our tests, it missed measured formation enthalpies by 0.05 eV per atom and volumes by 1.5% on average. Its competing phases and elements may have used any of our builds. Put on one zero, their energies agreed within 0.13 meV per atom in nine of ten, but about one magnetic run in fifty ended in another state."}, "notes": ["A learned potential took the relaxation's first steps, and DFT finished it. No distortion of lower symmetry was looked for, except any that an order of spins or orbitals brings, so the crystal may be unstable against one.", "The hull is built from a list of measured and predicted phases of these elements, in the same method. Most of those were relaxed by a learned potential and then loosely by DFT, which in a few left the potential's cell as it was.", "In our tests the cohesive energies of 22 transition metals missed by 0.4 eV per atom on average, and a compound carries its elements' errors in proportion.", "The states at the Fermi level are averaged over about 0.1 eV.", "The formation energy is relative to hcp Sc (ferromagnetic in r²SCAN, unlike the real metal; the moments lower that metal by about 40 meV per Sc atom) and hcp Mg.", "r²SCAN can give a metal moments that are too large, or that the real one lacks, and can choose the wrong order."], "caution": "Some of these results are doubtful; see the notes after them.", "structure": {"cell": {"a": 3.265, "c": 7.943}, "sites": [["Sc", "2d", "1/3", "2/3", 0.3368], ["Mg", "1a", 0, 0, 0]], "relaxed_in": "r²SCAN", "before_relaxation": {"source": "a calculated one from the Alexandria database", "space_group": "P-3m1", "cell": {"a": 3.251, "c": 7.955}, "sites": [["Sc", "2d", "1/3", "2/3", 0.3371], ["Mg", "1a", 0, 0, 0]]}}, "values": {"formation_energy_eV_per_atom": 0.007, "energy_above_hull_meV_per_atom": 36, "cohesive_energy_eV_per_atom": 3.25, "band_gap_eV": 0.0, "states_at_fermi_level_per_eV_per_atom": 0.56, "unenhanced_sommerfeld_coefficient_mJ_per_K2_per_mol_of_atoms": 1.31, "density_g_per_cm3": 2.59, "volume_Å3_per_atom": 24.45, "magnetic_order": "ferromagnetic", "kind_of_order_is_decided_in_this_method": false, "net_moment_μB_per_formula_unit": 1.3, "dimensions_of_bonding": 3, "is_polar": false, "nearest_neighbours_Å": {"Sc–Sc": 3.2, "Mg–Mg": 3.27}, "neighbours": {"Sc": "9 Sc (3 at 3.20 and 6 at 3.27 Å) and 3 Mg at 3.27 Å [cuboctahedron]", "Mg": "6 Mg at 3.27 Å and 6 Sc at 3.27 Å [cuboctahedron]"}, "lowest_mixture_of_other_formulas": [{"formula": "Sc4Mg3", "space_group": "I4/mmm", "share_of_atoms": 0.778, "formation_energy_eV_per_atom": -0.036, "structure_is_from": "Alexandria"}, {"formula": "Sc", "share_of_atoms": 0.222}], "energy_above_that_mixture_meV_per_atom": 36}, "notes_on_the_results": {"notes": ["Another state ties with parallel spins, which are shown by convention.", "Another structure of this formula, one from the Materials Project in space group Cmcm, lies 29 meV per atom below the crystal. That structure has a formation energy of −0.022 eV per atom and 23.9 Å³ per atom, and is listed with 6 atoms in its primitive cell. On its own mesh of k-points, that structure's gap is zero in r²SCAN.", "The magnetic order is undecided, since the lowest states are too close to rank with confidence."]}, "run_times": {"relaxation_and_ground_state": ["The learned potential PET-MAD, first guess at the structure, which DFT may not use (3 atoms): 9 s on 4 vCPUs (AMD EPYC).", "r²SCAN single point, 10 runs: from 6 s (3 atoms, 605 k-points, light settings) to 28 s (6 atoms, 288 k-points, spin-polarised, light settings) on 4 vCPUs (Intel Xeon), summing to 2.6 min.", "r²SCAN single point, 3 runs (spin-polarised): from 12 s (12 atoms, 144 k-points, light settings) to 21 s (6 atoms, 1,800 k-points) on 16 vCPUs (Intel Xeon), summing to 51 s.", "r²SCAN relaxation (3 atoms, 605 k-points, spin-polarised, 5 steps): 16 s on 4 vCPUs (Intel Xeon).", "r²SCAN relaxation, 3 runs (spin-polarised, 5 steps): from 7 s (6 atoms, 288 k-points) to 26 s (3 atoms, 3,600 k-points) on 16 vCPUs (Intel Xeon), summing to 58 s.", "r²SCAN single point (3 atoms, 605 k-points, spin-polarised, light settings): 73 s on 4 vCPUs (Intel Xeon).", "r²SCAN single point with band energies (3 atoms, 3,600 k-points, bands at 323 k-points, spin-polarised): 16 s on 16 vCPUs (Intel Xeon).", "Together these used 50 vCPU-minutes."]}}